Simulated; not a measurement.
{"formula": "AgIO4", "space_group": "I4_1/a", "property": "Seebeck coefficient against doping and temperature", "of": {"carriers": "holes"}, "method": {"name": "Boltzmann equation at a constant relaxation time, on HSE06's bands with spin–orbit coupling, as our own script fitted them to its levels and r²SCAN's", "program": "The DFT code and BoltzTraP2 26.3.1", "known_error": "In our tests on 16 doped crystals with gaps under 1 eV in r²SCAN, it missed 66 measured coefficients by 20 μV/K in the median, and nine in ten by under 70."}, "notes": ["BoltzTraP2 interpolated the bands from 115 k-points that symmetry leaves distinct, and misses further points near the edges by about 1 meV.", "Each mass is that of one parabolic band with as many holes and the same conductivity or Seebeck coefficient.", "The values without an axis are for grains of all orientations side by side.", "While one sign of carrier conducts, the coefficient depends on how the relaxation time changes with energy, and not on its length. The second set of values has scattering in proportion to the density of states, which in doped crystals missed measurements by more, nearly always falling short, and sometimes had the wrong sign.", "Doping only moves the Fermi level in the static crystal's bands, which is crude at 10²¹ per cm³. Phonon drag and polarons are left out, and whether the crystal can be so doped or so heated isn't calculated.", "The remaining notes are on the crystal's structure and ground state.", "A real form can lie above another if it is made at high pressure or temperature. DFT can also misrank two forms, as r²SCAN puts rutile above anatase, and hcp Co above bcc.", "r²SCAN puts Cu's and Ag's filled d levels too high, so such a compound's gap is typically 0.8 to 1.5 eV too narrow, and can close."], "caution": "Some of these results are doubtful; see the notes after them.", "structure": {"origin_choice": 2, "cell": {"a": 5.359, "c": 11.878}, "sites": [["Ag", "4a", 0, 0.25, 0.125], ["I", "4b", 0, 0.25, 0.625], ["O", "16f", 0.1499, 0.0125, 0.7071]], "relaxed_in": "r²SCAN", "starting_structure": "a calculated one from the Materials Project"}, "values": {"net_doping_per_cm3": [1e+18, 1e+19, 1e+20, 1e+21], "seebeck_coefficient_microvolt_per_K": {"300 K": [738, 539, 341, 145], "600 K": [800, 602, 404, 206], "900 K": [829, 639, 440, 242]}, "seebeck_coefficient_with_scattering_by_density_of_states_microvolt_per_K": {"300 K": [706, 507, 309, 109], "600 K": [770, 571, 373, 174], "900 K": [306, 606, 414, 216]}, "seebeck_coefficient_by_axis_microvolt_per_K": {"a": {"300 K": [739, 540, 342, 146], "600 K": [802, 603, 405, 207], "900 K": [831, 638, 440, 241]}, "c": {"300 K": [729, 530, 332, 132], "600 K": [791, 593, 394, 197], "900 K": [816, 643, 445, 249]}}, "conductivity_over_relaxation_time_1e18_per_ohm_m_s": {"300 K": [0.0066, 0.066, 0.65, 5.6], "600 K": [0.0036, 0.036, 0.35, 3.2], "900 K": [0.0023, 0.023, 0.23, 2.1]}, "conductivity_over_relaxation_time_by_axis_1e18_per_ohm_m_s": {"a": {"300 K": [0.0089, 0.088, 0.87, 7.5], "600 K": [0.0048, 0.048, 0.48, 4.3], "900 K": [0.0031, 0.031, 0.31, 2.9]}, "c": {"300 K": [0.0021, 0.021, 0.21, 1.7], "600 K": [0.001, 0.01, 0.1, 0.91], "900 K": [0.00067, 0.0067, 0.066, 0.61]}}, "undoped_seebeck_coefficient_microvolt_per_K": {"900 K": -827}, "undoped_seebeck_coefficient_with_scattering_by_density_of_states_microvolt_per_K": {"900 K": -846}, "undoped_seebeck_coefficient_by_axis_microvolt_per_K": {"a": {"900 K": -805}, "c": {"900 K": -878}}, "undoped_conductivity_over_relaxation_time_1e18_per_ohm_m_s": {"900 K": 0.00078}, "undoped_conductivity_over_relaxation_time_by_axis_1e18_per_ohm_m_s": {"a": {"900 K": 0.00081}, "c": {"900 K": 0.00073}}, "undoped_carriers_of_each_sign_per_cm3": {"900 K": 1.1e+16}, "fermi_level_below_the_valence_band_top_eV": {"300 K": [-0.17, -0.12, -0.05, 0.01], "600 K": [-0.4, -0.29, -0.17, -0.04], "900 K": [-0.65, -0.47, -0.29, -0.11]}, "conductivity_mass_in_electron_masses": {"300 K": [4.3, 4.3, 4.3, 5.1], "600 K": [7.9, 7.9, 8.0, 8.9], "900 K": [12, 12, 12, 13]}, "seebeck_mass_in_electron_masses": {"300 K": [6.6, 6.6, 6.6, 5.8], "600 K": [5.4, 5.4, 5.4, 5.1], "900 K": [4.8, 4.8, 4.7, 4.6]}, "highest_power_factor_over_relaxation_time_1e10_W_per_m_K2_s": {"300 K": 13, "600 K": 14, "900 K": 12}, "doping_at_that_power_factor_per_cm3": {"300 K": 6e+20, "600 K": 1e+21, "900 K": 1e+21}, "seebeck_coefficient_at_that_power_factor_microvolt_per_K": {"300 K": 187, "600 K": 206, "900 K": 242}, "gap_of_these_bands_eV": 1.62}, "ground_state": {"method": "r²SCAN", "program": "dft", "energy_above_hull_meV_per_atom": 147, "magnetic_order": "none"}, "notes_on_the_results": {"notes": ["The bands are r²SCAN's, corrected by a fit to HSE06's own levels at 36 k-points. Near the edges the fit misses a point that is left out of it by about 2 meV, on average.", "The bands have a gap of 1.62 eV, against a gap of 0.41 eV in r²SCAN with spin–orbit coupling.", "Within 0.3 eV of their top, the valence bands have maxima at the zone-boundary point k = (0.5, 0, 0.5) (2 valleys), at a point near k = (0.49, 0.21, 0) (4 valleys, 0.15 eV lower), at Γ (one valley, 0.24 eV lower) and at a point near k = (0.35, 0.12, 0) (4 valleys, 0.29 eV lower). Here k is in the reciprocal axes of the conventional cell. Valleys with a barrier of under 15 meV between them count as one.", "At 900 K and light doping, the undoped crystal's own electrons and holes shrink the second set's values, which then hang on the gap.", "The undoped values hang on the gap, and the coefficient above all on the assumption that electrons and holes have the same relaxation time. At 900 K they hold only for a perfect crystal, since a real one's defects can outnumber so few carriers. At 900 K the coefficient can be tens of μV/K off, since the sums count no state over 18 kT from the Fermi level. At 300 and 600 K the gap is too wide for the sums to give them.", "The highest power factor is sought among the dopings of 10¹⁷ to 10²¹ per cm³ that give the coefficient the carriers' own sign, and leave the Fermi level within 0.5 eV of the gap. At 600 and 900 K it is still rising at one of those limits.", "The remaining notes are on the crystal's structure and ground state.", "Another structure of this formula, one built by analogy with a form of CuIO₄, in space group Pnma, lies 28 meV per atom below the crystal."]}, "run_times": {"this_property": ["r²SCAN+SOC single point with band energies, 5 runs (12 atoms, 128 k-points): from 6 s (bands at 6 k-points) to 22 s (bands at 84 k-points) on 16 vCPUs, summing to 69 s.", "Gaussian-process model of a hybrid's correction to the bands, 3 runs: 1 s each on 4 vCPUs (AMD EPYC), summing to 3 s.", "HSE06+SOC single point with band energies, 2 runs (12 atoms, 3×3×3 k-mesh, light settings): 95 s (bands at 12 k-points) and 2.0 min (bands at 18 k-points) on 16 vCPUs (Intel Xeon).", "BoltzTraP2, band interpolation and Boltzmann transport (12 atoms, 11 bands, 115 irreducible k-points): 5 s on 4 vCPUs (AMD EPYC).", "BoltzTraP2, band interpolation and search for valleys (12 atoms, 11 bands, 115 irreducible k-points): 2 s on 4 vCPUs (AMD EPYC).", "Together these used 76 vCPU-minutes."]}}